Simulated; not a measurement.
{"formula": "MnWO4", "space_group": "P2/c", "property": "relaxed structure and ground state", "method": {"name": "optB86b-vdW", "program": "VASP 6.6.1", "in_general": "The crystal is relaxed with density functional theory in VASP, a plane-wave PAW code, using optB86b-vdW, a nonlocal van der Waals functional, with spin. DFT starts from a learned potential's guess (PET-MAD or PET-OMat) where that lies near the starting structure, and from the starting structure too where the guess goes far. A few collinear magnetic orders are tried wherever a moment survives, and the relaxation keeps the starting symmetry unless such an order lowers it. All this is at 0 K, for perfectly ordered crystals, without zero-point energy, spin–orbit coupling or a Hubbard U. VASP gives the energies, forces and stresses, and our own optimiser moves the atoms and the cell, with the stress corrected for the finite cutoff.", "caveats": ["This functional's exchange is a GGA's, which makes a magnetic insulator's gap far too narrow, or closes it. In our test rev-vdW-DF2 gave NiCl₂ 1.0 eV, where HSE06 gave 4.2."]}, "notes": ["This functional's exchange is a GGA's, which makes a magnetic insulator's gap far too narrow, or closes it. In our test rev-vdW-DF2 gave NiCl₂ 1.0 eV, where HSE06 gave 4.2."], "values": {"volume_Å3_per_atom": 11.32, "density_g_per_cm3": 7.4, "formation_energy_eV_per_atom": -2.125, "band_gap_eV": 1.2, "least_direct_gap_eV": 1.33, "magnetic_order": "antiferromagnetic", "net_spin_moment_μB_per_formula_unit": 0.0, "largest_atomic_spin_moment_μB": 3.9}, "structure": {"cell": {"a": 4.739, "b": 5.737, "c": 4.995, "beta": 91.06}, "sites": [["Mn", "2e", 0, 0.1763, 0.25], ["W", "2f", 0.5, 0.678, 0.25], ["O", "4g", 0.2428, 0.124, 0.5995], ["O", "4g", 0.2834, 0.3939, 0.0622]], "relaxed_in": "optB86b-vdW", "starting_structure": "a measured one from the Crystallography Open Database", "before_relaxation": {"space_group": "P2/c", "cell": {"a": 4.828, "b": 5.761, "c": 4.997, "beta": 91.14}, "sites": [["Mn", "2e", 0, 0.1849, 0.25], ["W", "2f", 0.5, 0.68, 0.25], ["O", "4g", 0.25, 0.125, 0.608], ["O", "4g", 0.289, 0.398, 0.059]]}}, "measured": ["Measured at an unlisted temperature: a = 4.828 Å, b = 5.761 Å, c = 4.997 Å and β = 91.14° (Zeitschrift für Kristallographie 207, 193, 1993; COD 9013908). The relaxed volume is 2.3% smaller. In the measured cell, the relaxed fractional coordinates put every atom within 0.06 Å of its measured place."], "notes_on_the_results": {"notes": ["Relaxed MnWO₄: space group P2/c, 12 atoms in the primitive cell, 11.32 Å³ per atom, 7.40 g/cm³", "Neighbours: Mn has 6 O (2 at 2.07, 2 at 2.10 and 2 at 2.21 Å) [MnO₆ octahedron, angles 78 to 106°]. W has 6 O (2 at 1.82, 2 at 1.93 and 2 at 2.13 Å) [WO₆ octahedron, uneven bonds, angles 75 to 103°]. O1 has 1 W at 1.82 Å and 2 Mn at 2.10 and 2.21 Å. O2 has 2 W at 1.93 and 2.13 Å and 1 Mn at 2.07 Å. The shortest Mn–Mn distance is 3.21 Å, W–W 3.23 Å and Mn–W 3.51 Å.", "Formation energy: −2.125 eV per atom, from antiferromagnetic γ-Mn (space group I4/mmm, not its usual form), bcc W (space group Im-3m) and O₂ molecules.", "Magnetism: antiferromagnetic, with no net moment. Spins are parallel out to 4.48 Å, and opposed in all of the Mn–Mn pairs at 4.74 Å and in none at 5.00 Å. The spins form alternating (100) layers, 4.7 Å apart. The moments within atomic spheres, whose radii are about 0.4 of each atom's shortest bond and so grow with it, are Mn ±3.90 μB.", "This is the lowest state found from 14 collinear starts. On the structure relaxed from parallel spins, rougher runs with fewer k-points give the states these energies in meV per Mn, by the share of Mn–Mn pairs that are opposed: this order (none at 3.23 Å and all at 4.76 Å), −47; half at 3.23 Å and none at 4.76 Å, −41; all at 3.23 Å and all at 4.76 Å, −41; half at 3.23 Å and all at 4.76 Å, −40; parallel, 0. With each relaxed and with the full k-points, this state lies 49 meV per Mn below parallel spins. The list leaves out further states, from −40 up.", "Band gap (optB86b-vdW): 1.20 eV, indirect. The least direct gap is 1.33 eV. That is in the zone of the magnetic cell, which is twice as large as the crystal's primitive cell and folds its bands."]}, "run_times": {"this_calculation": ["VASP, optB86b-vdW single point, 10 runs (12 atoms, spin-polarised): from 69 s (64 k-points, light settings) to 2.5 min (192 k-points) on 16 vCPUs (AMD EPYC), summing to 17 min.", "VASP, optB86b-vdW single point, 13 runs (spin-polarised): from 2.2 min (24 atoms, 32 k-points, light settings) to 41 min (48 atoms, 16 k-points, light settings) on 32 vCPUs (AMD EPYC), summing to 99 min.", "The learned potential PET-OMat, finite-difference Hessian to precondition DFT's relaxation, 3 runs: from 7 s (12 atoms) to 10 s (24 atoms) on 4 vCPUs (AMD EPYC), summing to 26 s.", "VASP, optB86b-vdW relaxation, 2 runs (12 atoms, spin-polarised): 3.6 min (36 k-points, 5 steps) and 5.4 min (72 k-points, 3 steps) on 16 vCPUs (AMD EPYC).", "VASP, optB86b-vdW relaxation (24 atoms, 18 k-points, spin-polarised, 6 steps): 14 min on 32 vCPUs (AMD EPYC).", "VASP, optB86b-vdW single point with band energies (24 atoms, 72 k-points, bands at 184 k-points, spin-polarised): 41 min on 32 vCPUs (AMD EPYC).", "Together these used 89 vCPU-hours."]}}